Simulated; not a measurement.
{"formula": "Fr2TlF5", "space_group": "P4/mmm", "property": "band gap", "method": {"name": "HSE06, without phonons or spin–orbit coupling, but for the values that name the coupling", "program": "dft"}, "notes": ["The change that spin–orbit coupling makes to the gap is from HSE06 made self-consistent with it.", "The remaining notes are on the crystal's structure and ground state.", "Nearly all the compounds of Fr from which the hull is built are copies of like elements' compounds, so a missing competing phase is likelier than usual."], "values": {"band_gap_eV": 4.99, "gap_type": "direct", "valence_top_at": "Γ", "conduction_bottom_at": "Γ", "least_direct_gap_eV": 4.99, "band_gap_with_spin_orbit_eV": 4.97, "least_direct_gap_with_spin_orbit_eV": 4.97}, "structure": {"cell": {"a": 6.774, "c": 4.464}, "sites": [["Fr", "2e", 0, 0.5, 0.5], ["Tl", "1a", 0, 0, 0], ["F", "1b", 0, 0, 0.5], ["F", "4j", 0.223, 0.223, 0]], "relaxed_in": "r²SCAN", "starting_structure": "a guess, made by putting other elements into another crystal's structure, with its cell estimated from like compounds, by learned potentials and a fit to DFT's volumes"}, "ground_state": {"method": "r²SCAN", "program": "dft", "energy_above_hull_meV_per_atom": 0, "band_gap_eV": 3.82, "band_gap_with_spin_orbit_eV": 3.8, "magnetic_order": "none"}, "notes_on_the_results": {"notes": ["The valence bands are as high at Z, to within 0.01 eV."], "on_the_method": {"known_error": "In our tests on ten ionic halides to which it gave 4 to 6 eV, HSE06 was 1.1 to 2.6 eV narrower than the measured band gap."}}, "run_times": {"this_property": ["HSE06 single point with band energies (8 atoms, 45 k-points, bands at 5 k-points): 14 s on 16 vCPUs (Intel Xeon).", "HSE06 single point (8 atoms, 16 k-points): 10 s on 16 vCPUs (Intel Xeon).", "HSE06+SOC single point (8 atoms, 16 k-points): 2.5 min on 16 vCPUs (Intel Xeon).", "Together these used 46 vCPU-minutes."]}}